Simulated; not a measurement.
{"formula": "Cs4H2ClF", "space_group": "Imma", "property": "effective masses", "method": {"name": "r²SCAN+rVV10 without spin–orbit coupling or phonons, as the bare bands' conductivity masses, averaged over each edge's carriers at 300 K", "program": "The DFT code and BoltzTraP2 26.3.1", "known_error": "We have no test on bands as narrow as its holes', whose masses depend strongly on the functional, and whose real carriers often hop as small polarons, while in our tests the electrons' masses of 12 semiconductors were 8% off HSE06's."}, "notes": ["A carrier's mass is the harmonic mean over directions.", "The distance to the next band is the least at one k-point, among the states within 0.1 eV of the edge.", "A density-of-states mass gives the effective density of states at 300 K, and can lie under the conductivity mass where a band isn't parabolic.", "Coordinates of k are in the reciprocal axes of the conventional cell.", "The remaining notes are on the crystal's structure and ground state.", "The gap in r²SCAN+rVV10 is typically 20 to 30% too narrow, by our tests."], "values": {"electron_mass_mₑ": 1.1, "electron_masses_by_direction_mₑ": {"along a": 0.68, "along b": 1.5, "along c": 1.8}, "electron_density_of_states_mass_mₑ": 2.4, "effective_density_of_conduction_states_at_300_K_per_cm3": 9.4e+19, "conduction_bottom_at": "zone-boundary point k = (0, 0.5, 0.5)", "distance_to_the_next_conduction_band_eV": 0.01, "hole_mass_mₑ": 13, "hole_masses_by_direction_mₑ": {"along b": 6.2, "along c": 29, "along a": 33}, "hole_density_of_states_mass_mₑ": 12, "effective_density_of_valence_states_at_300_K_per_cm3": 9.9e+20, "valence_top_at": "zone-boundary point k = (0.5, 0, 0.5)", "distance_to_the_next_valence_band_eV": 0.0}, "structure": {"cell": {"a": 9.004, "b": 9.05, "c": 12.803}, "sites": [["Cs", "8h", 0, 0.0222, 0.2612], ["Cs", "8i", 0.2374, 0.25, 0.49], ["H", "4a", 0, 0, 0], ["H", "4c", 0.25, 0.25, 0.25], ["Cl", "4d", 0.25, 0.25, 0.75], ["F", "4b", 0, 0, 0.5]], "relaxed_in": "r²SCAN+rVV10", "starting_structure": "a calculated one from the Alexandria database"}, "ground_state": {"method": "r²SCAN+rVV10", "program": "dft", "energy_above_hull_meV_per_atom": 43, "magnetic_order": "none"}, "run_times": {"this_property": ["r²SCAN+rVV10 single point with band energies, 5 runs (16 atoms, 16 k-points): from 8 s (bands at 27 k-points) to 69 s (bands at 320 k-points) on 16 vCPUs, summing to 2.7 min.", "BoltzTraP2, band interpolation and Boltzmann transport (16 atoms, 11 bands, 427 irreducible k-points): 4 s on 4 vCPUs (Intel Xeon).", "Together these used 43 vCPU-minutes."]}}